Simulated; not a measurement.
{"formula": "Sc2GeS4", "space_group": "Pnma", "property": "spin–orbit splittings at the band edges", "method": {"name": "r²SCAN with spin–orbit coupling", "program": "dft", "known_error": "In our tests on 11 semiconductors with no atom heavier than tellurium, r²SCAN's split-off energies were typically 5% under the measured ones (in Carrier and Wei, arXiv:cond-mat/0403409), while its gaps are usually too narrow, and its spin splittings have had only one test against measurement (Sakano et al., arXiv:1205.3005)."}, "notes": ["The bands, and so the gap, were made self-consistent with spin–orbit coupling, with no atom moved.", "The crystal has an inversion, which with time reversal keeps every level twofold, so no band's spins are split.", "Coordinates of k are in the reciprocal axes of the conventional cell.", "The remaining notes are on the crystal's structure and ground state.", "The gap in r²SCAN is typically 20 to 30% too narrow, by our tests."], "structure": {"cell": {"a": 11.869, "b": 3.719, "c": 13.451}, "sites": [["Sc", "4c", 0.0797, 0.25, 0.1195], ["Sc", "4c", 0.0823, 0.25, 0.5863], ["Ge", "4c", 0.3055, 0.25, 0.329], ["S", "4c", 0.0827, 0.25, 0.9255], ["S", "4c", 0.2884, 0.25, 0.6644], ["S", "4c", 0.3784, 0.25, 0.9667], ["S", "4c", 0.4631, 0.25, 0.2204]], "relaxed_in": "r²SCAN", "starting_structure": "a calculated one from the Alexandria database"}, "values": {"r²SCAN_gap_without_the_coupling_eV": 1.37, "r²SCAN_gap_with_the_coupling_eV": 1.36, "valence_top_at": "Γ", "conduction_bottom_at": "near k = (0, 0.44, 0)", "valence_spin_splitting_meV": 0, "valence_spin_splitting_coefficient_α_eV_Å": 0, "conduction_spin_splitting_meV": 0, "conduction_spin_splitting_coefficient_α_eV_Å": 0}, "ground_state": {"method": "r²SCAN", "program": "dft", "energy_above_hull_meV_per_atom": 78, "magnetic_order": "none"}, "notes_on_the_results": {"notes": ["Without the coupling, neither edge is a threefold level that lies clear of the other bands, so no split-off energy is given."]}, "run_times": {"this_property": ["r²SCAN+SOC single point with band energies (28 atoms, 20 k-points, with a search for the band edges over many further k-points): 28 s on 16 vCPUs (AMD EPYC)."]}}